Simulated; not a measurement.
{"formula": "Cs2KAlCl6", "space_group": "Fm-3m", "property": "effective masses", "method": {"name": "r²SCAN+rVV10 without spin–orbit coupling or phonons, as the bare bands' conductivity masses, averaged over each edge's carriers at 300 K", "program": "The DFT code and BoltzTraP2 26.3.1", "known_error": "We have no test on bands as narrow as its holes', whose masses depend strongly on the functional, and whose real carriers often hop as small polarons, while in our tests the electrons' masses of 12 semiconductors were 8% off HSE06's."}, "notes": ["The distance to the next band is the least at one k-point, among the states within 0.1 eV of the edge.", "Spin–orbit coupling splits a degenerate valence top, and in our tests on nine cubic crystals made the holes' density-of-states mass 1.8 times lighter.", "The remaining notes are on the crystal's structure and ground state.", "The gap of a halide in r²SCAN+rVV10 is typically 25 to 35% too narrow, by our tests."], "structure": {"cell": {"a": 10.535}, "sites": [["Cs", "8c", 0.25, 0.25, 0.25], ["K", "4a", 0, 0, 0], ["Al", "4b", 0.5, 0.5, 0.5], ["Cl", "24e", 0.2789, 0, 0]], "relaxed_in": "r²SCAN+rVV10", "starting_structure": "a calculated one from the Open Quantum Materials Database"}, "values": {"electron_mass_mₑ": 0.47, "electron_density_of_states_mass_mₑ": 0.46, "effective_density_of_conduction_states_at_300_K_per_cm3": 7.8e+18, "conduction_bottom_at": "Γ", "distance_to_the_next_conduction_band_eV": 1.01, "hole_mass_mₑ": 3.1, "hole_density_of_states_mass_mₑ": 10, "effective_density_of_valence_states_at_300_K_per_cm3": 8.4e+20, "valence_top_at": "Γ", "distance_to_the_next_valence_band_eV": 0.0}, "ground_state": {"method": "r²SCAN+rVV10", "program": "dft", "energy_above_hull_meV_per_atom": 0, "magnetic_order": "none"}, "notes_on_the_results": {"notes": ["Three bands meet at the valence top, to within 5 meV."]}, "run_times": {"this_property": ["r²SCAN+rVV10 single point with band energies, 2 runs (10 atoms, 3×3×3 k-mesh): 3 s (bands at 3 k-points) and 7 s (bands at 16 k-points) on 4 vCPUs (AMD EPYC).", "r²SCAN+rVV10 single point with band energies, 4 runs (10 atoms, 3×3×3 k-mesh): from 5 s (bands at 84 k-points) to 9 s (bands at 320 k-points) on 16 vCPUs (AMD EPYC), summing to 29 s.", "BoltzTraP2, band interpolation and Boltzmann transport (10 atoms, 7 bands, 148 irreducible k-points): 8 s on 4 vCPUs (Intel Xeon).", "Together these used 8.9 vCPU-minutes."]}}